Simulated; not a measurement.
{"formula": "Rb3VBr6", "space_group": "P2_1/c", "property": "magnetic ground state among collinear orders", "method": {"name": "r²SCAN+U+rVV10 (U = 1 eV on V)", "program": "dft", "known_error": "On oxides and halides with a U in our tests, it told rightly whether a magnet has a net moment or is an antiferromagnet in 158 of 184, missed measured ordered moments by 0.3 μB on average, and gave an order to 10 of 11 that really have none. Its competing phases and elements may have used any of our builds. Put on one zero, their energies agreed within 0.13 meV per atom in nine of ten, but about one magnetic run in fifty ended in another state."}, "notes": ["The moments are spins alone, and a site's is that within a sphere whose radius is about 0.4 of its atom's shortest bond.", "In our tests on five chlorides and bromides, the gap in r²SCAN with a U was up to 1.5 eV too narrow."], "caution": "Some of these results are doubtful; see the notes after them.", "structure": {"cell": {"a": 7.618, "b": 8.258, "c": 13.577, "beta": 124.88}, "sites": [["Rb", "2a", 0, 0, 0], ["Rb", "4e", 0.2858, 0.081, 0.7538], ["V", "2d", 0.5, 0, 0.5], ["Br", "4e", 0.18, 0.0298, 0.2824], ["Br", "4e", 0.2656, 0.6597, 0.0458], ["Br", "4e", 0.3981, 0.233, 0.0529]], "relaxed_in": "r²SCAN+U+rVV10 (U = 1 eV on V)", "starting_structure": "a calculated one from the Alexandria database"}, "values": {"magnetic_order": "ferromagnetic", "kind_of_order_is_decided_in_this_method": false, "net_moment_μB_per_formula_unit": 2.0, "magnetisation_T": 0.067, "site_moments_μB": {"V": 1.85}, "list_of_orders": [{"order": "parallel spins", "energy_meV_per_magnetic_atom": 0}, {"order": "spins opposed in all of the V–V pairs at 7.62 Å and none at 7.87 Å", "energy_meV_per_magnetic_atom": 0.0}, {"order": "spins opposed in all of the V–V pairs at 7.62 Å and all at 7.87 Å", "energy_meV_per_magnetic_atom": 0.1}, {"order": "spins opposed in all of the V–V pairs at 7.62 Å and half at 7.87 Å", "energy_meV_per_magnetic_atom": 0.1}]}, "ground_state": {"method": "r²SCAN+U+rVV10", "program": "dft", "energy_above_hull_meV_per_atom": 29}, "notes_on_the_results": {"notes": ["By their coarse meshes of k-points, the list's energies can be several meV off.", "Another structure of this formula, one built by analogy with a form of Rb₃CrBr₆, in space group R-3c, lies 16 meV per atom below the crystal.", "The magnetic order is undecided, since the lowest states are too close to rank with confidence. One of them has opposed spins and no net moment, and the values are for another. The spins lie 7.6 Å or more apart and hardly couple, so they would be paramagnetic at all but the lowest temperatures.", "This is the lowest state found from seven collinear starts. The list's distances and energies, per V, are from rougher runs with fewer k-points, on the structure relaxed from parallel spins. In the rougher runs, an opposed order at +0.1 meV per V has a gap in r²SCAN+U+rVV10 that is 0.07 eV wider than parallel spins'. The list leaves out further states, from +0.2 up.", "The electrons with a U may settle in several states, and this is the lowest that a search found in this cell."]}}